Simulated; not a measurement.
{"formula": "C2H4Li2N2O6S", "space_group": "P2_1/c", "property": "Bader charges", "method": {"name": "r²SCAN+rVV10, with Bader's analysis of the density", "program": "our DFT code", "known_error": "In our tests on over 100 crystals, our DFT code's and VASP's mean charges of an element differed by 0.01 e in the median, and by about 0.3 e at most, in perchlorates, where our DFT code's match a calculation with all the electrons."}, "notes": ["Sites are numbered by element in the order of the structure's list, and are given only where an element's atoms differ by 0.05 e or more.", "A Bader charge is not an oxidation state: in a salt it's usually smaller, and in an alloy it also counts how the atoms share the space.", "Our own script averages the atoms' charges, and gives any maximum of the density on a bond between two like atoms of a non-metal or metalloid to those atoms.", "The remaining notes are on the crystal's structure and ground state.", "The gap in r²SCAN+rVV10 is typically 20 to 30% too narrow, by our tests."], "structure": {"cell": {"a": 7.205, "b": 11.042, "c": 9.683, "beta": 124.25}, "sites": [["Li", "4e", 0.2116, 0.0497, 0.1834], ["Li", "4e", 0.2103, 0.0128, 0.5017], ["C", "4e", 0.3009, 0.6281, 0.4996], ["C", "4e", 0.4773, 0.0885, 0.8381], ["O", "4e", 0.0613, 0.6223, 0.062], ["O", "4e", 0.1186, 0.5938, 0.4689], ["O", "4e", 0.1401, 0.5709, 0.8002], ["O", "4e", 0.2955, 0.1934, 0.0796], ["O", "4e", 0.3419, 0.1515, 0.4244], ["O", "4e", 0.4782, 0.0237, 0.734], ["N", "4e", 0.2987, 0.1321, 0.8293], ["N", "4e", 0.3401, 0.6999, 0.4064], ["H", "4e", 0.0162, 0.1941, 0.5032], ["H", "4e", -0.0203, 0.5879, 0.7485], ["H", "4e", 0.159, 0.6509, 0.1775], ["H", "4e", 0.2104, 0.6511, 0.8307], ["S", "4e", 0.3887, 0.2243, 0.9851]], "relaxed_in": "r²SCAN+rVV10", "starting_structure": "a measured one from the Crystallography Open Database"}, "values": {"mean_charges_e": {"Li": 0.92, "C": 1.52, "O": -1.33, "N": -1.5, "H": 0.62, "S": 3.63}, "charges_of_unlike_sites_e": {"O1": -1.27, "O2": -1.28, "O3": -1.3, "O4": -1.41, "O5": -1.42, "O6": -1.29}, "mean_basin_volumes_Å3": {"Li": 3.2, "C": 5.4, "O": 16.7, "N": 14.8, "H": 1.9, "S": 4.5}}, "ground_state": {"method": "r²SCAN+rVV10", "program": "our DFT code", "energy_above_hull_meV_per_atom": 139, "magnetic_order": "none"}, "run_times": {"this_property": ["Our DFT code, r²SCAN+rVV10 single point with Bader charges (68 atoms, 60 k-points): 51 s on 16 vCPUs (Intel Xeon)."]}}